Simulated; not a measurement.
{"formula": "Ba3As14", "space_group": "P2_1/c", "property": "infrared spectrum", "method": {"name": "r²SCAN+rVV10, from the harmonic vibrations at Γ and the Born charges, with the response to a field in r²SCAN", "program": "dft", "known_error": "In our tests of r²SCAN on 200 measured infrared and Raman lines of 41 crystals, half of the frequencies were within 1.6% and nine in ten within 7%, soft ones worst, but no intensity was compared with a measurement."}, "notes": ["By symmetry, the optical modes are 24Ag + 24Bg, seen in Raman spectra alone; and 26Au + 25Bu, seen in infrared spectra alone.", "Only a few kinds of bond are examined in naming a mode's motion, so it may also stretch others.", "The lines are at their harmonic, transverse frequencies. Stability away from Γ wasn't calculated. Intensities are areas, averaged over directions and for a mole of the formula as it's written. A relative one has the largest as 100, and is null where symmetry forbids the line. Brackets give the direction of the field that is absorbed. Only the main shares of the kinetic energy are given.", "The remaining notes are on the crystal's structure and ground state.", "The gap in r²SCAN+rVV10 is typically 20 to 30% too narrow, by our tests."], "structure": {"cell": {"a": 6.866, "b": 13.671, "c": 12.18, "beta": 124.09}, "sites": [["Ba", "2a", 0, 0, 0], ["Ba", "4e", 0.1816, 0.1565, 0.3742], ["As", "4e", 0.0409, 0.1437, 0.639], ["As", "4e", 0.2587, 0.2213, 0.1322], ["As", "4e", 0.2932, 0.5031, 0.1855], ["As", "4e", 0.3155, 0.079, 0.8724], ["As", "4e", 0.3438, 0.7183, 0.7202], ["As", "4e", 0.3539, 0.686, 0.5265], ["As", "4e", 0.3899, 0.5595, 0.8238]], "relaxed_in": "r²SCAN+rVV10", "starting_structure": "a measured one from the Crystallography Open Database"}, "values": {"infrared_active_lines": 51, "strongest_line_cm-1": 146, "its_intensity_km_per_mol": 194, "total_intensity_km_per_mol": 1131, "highest_polar_longitudinal_frequency_cm-1": 264, "lines": [{"frequency_cm-1": 27, "symmetry": "Bu (⊥ b)", "relative_intensity": 12, "raman_active": false, "kinetic_energy": "As 87%", "motion": "turns As₇ groups"}, {"frequency_cm-1": 33, "symmetry": "Ag", "relative_intensity": null, "raman_active": true, "kinetic_energy": "As 88%", "motion": "shifts As₇ groups"}, {"frequency_cm-1": 34, "symmetry": "Au (∥ b)", "relative_intensity": 0, "raman_active": false, "kinetic_energy": "As 85%, Ba 15%", "motion": "shifts As₇ groups"}, {"frequency_cm-1": 36, "symmetry": "Ag", "relative_intensity": null, "raman_active": true, "kinetic_energy": "As 63%, Ba 37%", "motion": "shifts As₇ groups"}, {"frequency_cm-1": 37, "symmetry": "Au (∥ b)", "relative_intensity": 0, "raman_active": false, "kinetic_energy": "Ba 54%, As 46%"}, {"frequency_cm-1": 39, "symmetry": "Bg", "relative_intensity": null, "raman_active": true, "kinetic_energy": "As 88%", "motion": "shifts As₇ groups"}, {"frequency_cm-1": 44, "symmetry": "Ag", "relative_intensity": null, "raman_active": true, "kinetic_energy": "As 98%", "motion": "turns As₇ groups"}, {"frequency_cm-1": 46, "symmetry": "Bg", "relative_intensity": null, "raman_active": true, "kinetic_energy": "As 71%, Ba 29%"}, {"frequency_cm-1": 46, "symmetry": "Au (∥ b)", "relative_intensity": 3, "raman_active": false, "kinetic_energy": "As 55%, Ba 45%"}, {"frequency_cm-1": 50, "symmetry": "Bu (⊥ b)", "relative_intensity": 13, "raman_active": false, "kinetic_energy": "As 75%, Ba 25%", "motion": "turns As₇ groups"}, {"frequency_cm-1": 51, "symmetry": "Au (∥ b)", "relative_intensity": 4, "raman_active": false, "kinetic_energy": "As 75%, Ba 25%", "motion": "shifts As₇ groups"}, {"frequency_cm-1": 51, "symmetry": "Ag", "relative_intensity": null, "raman_active": true, "kinetic_energy": "As 59%, Ba 41%"}, {"frequency_cm-1": 53, "symmetry": "Bg", "relative_intensity": null, "raman_active": true, "kinetic_energy": "As 66%, Ba 34%", "motion": "turns As₇ groups"}, {"frequency_cm-1": 53, "symmetry": "Bu (⊥ b)", "relative_intensity": 9, "raman_active": false, "kinetic_energy": "As 59%, Ba 41%"}, {"frequency_cm-1": 54, "symmetry": "Au (∥ b)", "relative_intensity": 2, "raman_active": false, "kinetic_energy": "As 81%, Ba 19%", "motion": "turns As₇ groups"}, {"frequency_cm-1": 57, "symmetry": "Ag", "relative_intensity": null, "raman_active": true, "kinetic_energy": "Ba 52%, As 48%"}, {"frequency_cm-1": 58, "symmetry": "Bu (⊥ b)", "relative_intensity": 8, "raman_active": false, "kinetic_energy": "As 65%, Ba 35%"}, {"frequency_cm-1": 61, "symmetry": "Bg", "relative_intensity": null, "raman_active": true, "kinetic_energy": "As 90%", "motion": "shifts As₇ groups"}, {"frequency_cm-1": 62, "symmetry": "Ag", "relative_intensity": null, "raman_active": true, "kinetic_energy": "As 57%, Ba 43%"}, {"frequency_cm-1": 62, "symmetry": "Bu (⊥ b)", "relative_intensity": 33, "raman_active": false, "kinetic_energy": "Ba 62%, As 38%"}, {"frequency_cm-1": 63, "symmetry": "Ag", "relative_intensity": null, "raman_active": true, "kinetic_energy": "As 86%"}, {"frequency_cm-1": 63, "symmetry": "Bu (⊥ b)", "relative_intensity": 2, "raman_active": false, "kinetic_energy": "Ba 68%, As 32%"}, {"frequency_cm-1": 64, "symmetry": "Au (∥ b)", "relative_intensity": 12, "raman_active": false, "kinetic_energy": "As 52%, Ba 48%"}, {"frequency_cm-1": 64, "symmetry": "Bg", "relative_intensity": null, "raman_active": true, "kinetic_energy": "As 91%", "motion": "shifts As₇ groups"}, {"frequency_cm-1": 68, "symmetry": "Bg", "relative_intensity": null, "raman_active": true, "kinetic_energy": "Ba 56%, As 44%"}, {"frequency_cm-1": 70, "symmetry": "Bu (⊥ b)", "relative_intensity": 22, "raman_active": false, "kinetic_energy": "Ba 55%, As 45%"}, {"frequency_cm-1": 73, "symmetry": "Au (∥ b)", "relative_intensity": 0, "raman_active": false, "kinetic_energy": "Ba 85%"}, {"frequency_cm-1": 74, "symmetry": "Bg", "relative_intensity": null, "raman_active": true, "kinetic_energy": "As 64%, Ba 36%"}, {"frequency_cm-1": 76, "symmetry": "Au (∥ b)", "relative_intensity": 16, "raman_active": false, "kinetic_energy": "Ba 65%, As 35%"}, {"frequency_cm-1": 79, "symmetry": "Bu (⊥ b)", "relative_intensity": 52, "raman_active": false, "kinetic_energy": "Ba 62%, As 38%"}, {"frequency_cm-1": 80, "symmetry": "Ag", "relative_intensity": null, "raman_active": true, "kinetic_energy": "As 55%, Ba 45%"}, {"frequency_cm-1": 84, "symmetry": "Bu (⊥ b)", "relative_intensity": 5, "raman_active": false, "kinetic_energy": "Ba 74%, As 26%"}, {"frequency_cm-1": 85, "symmetry": "Bg", "relative_intensity": null, "raman_active": true, "kinetic_energy": "Ba 58%, As 42%"}, {"frequency_cm-1": 85, "symmetry": "Au (∥ b)", "relative_intensity": 36, "raman_active": false, "kinetic_energy": "As 56%, Ba 44%"}, {"frequency_cm-1": 88, "symmetry": "Ag", "relative_intensity": null, "raman_active": true, "kinetic_energy": "As 76%, Ba 24%"}, {"frequency_cm-1": 89, "symmetry": "Au (∥ b)", "relative_intensity": 29, "raman_active": false, "kinetic_energy": "As 57%, Ba 43%"}, {"frequency_cm-1": 89, "symmetry": "Bg", "relative_intensity": null, "raman_active": true, "kinetic_energy": "As 60%, Ba 40%"}, {"frequency_cm-1": 94, "symmetry": "Au (∥ b)", "relative_intensity": 1, "raman_active": false, "kinetic_energy": "Ba 85%"}, {"frequency_cm-1": 96, "symmetry": "Bu (⊥ b)", "relative_intensity": 0, "raman_active": false, "kinetic_energy": "As 60%, Ba 40%"}, {"frequency_cm-1": 124, "symmetry": "Bg", "relative_intensity": null, "raman_active": true, "kinetic_energy": "As 98%", "motion": "bends As₇ groups"}, {"frequency_cm-1": 124, "symmetry": "Ag", "relative_intensity": null, "raman_active": true, "kinetic_energy": "As 98%", "motion": "bends As₇ groups"}, {"frequency_cm-1": 126, "symmetry": "Au (∥ b)", "relative_intensity": 0, "raman_active": false, "kinetic_energy": "As 91%", "motion": "bends As₇ groups"}, {"frequency_cm-1": 129, "symmetry": "Bu (⊥ b)", "relative_intensity": 2, "raman_active": false, "kinetic_energy": "As 83%, Ba 17%", "motion": "bends As₇ groups"}, {"frequency_cm-1": 138, "symmetry": "Bg", "relative_intensity": null, "raman_active": true, "kinetic_energy": "As 97%", "motion": "bends As₇ groups"}, {"frequency_cm-1": 139, "symmetry": "Ag", "relative_intensity": null, "raman_active": true, "kinetic_energy": "As 95%", "motion": "bends As₇ groups"}, {"frequency_cm-1": 139, "symmetry": "Au (∥ b)", "relative_intensity": 24, "raman_active": false, "kinetic_energy": "As 84%, Ba 16%", "motion": "bends As₇ groups"}, {"frequency_cm-1": 141, "symmetry": "Bu (⊥ b)", "relative_intensity": 42, "raman_active": false, "kinetic_energy": "As 83%, Ba 17%", "motion": "bends As₇ groups"}, {"frequency_cm-1": 143, "symmetry": "Au (∥ b)", "relative_intensity": 2, "raman_active": false, "kinetic_energy": "As 94%", "motion": "bends As₇ groups"}, {"frequency_cm-1": 145, "symmetry": "Bg", "relative_intensity": null, "raman_active": true, "kinetic_energy": "As 92%", "motion": "bends As₇ groups"}, {"frequency_cm-1": 146, "symmetry": "Bu (⊥ b)", "relative_intensity": 100, "raman_active": false, "kinetic_energy": "As 83%, Ba 17%", "motion": "bends As₇ groups"}, {"frequency_cm-1": 147, "symmetry": "Bg", "relative_intensity": null, "raman_active": true, "kinetic_energy": "As 100%", "motion": "bends As₇ groups"}, {"frequency_cm-1": 148, "symmetry": "Au (∥ b)", "relative_intensity": 22, "raman_active": false, "kinetic_energy": "As 95%", "motion": "bends As₇ groups"}, {"frequency_cm-1": 148, "symmetry": "Bu (⊥ b)", "relative_intensity": 21, "raman_active": false, "kinetic_energy": "As 95%", "motion": "bends As₇ groups"}, {"frequency_cm-1": 149, "symmetry": "Ag", "relative_intensity": null, "raman_active": true, "kinetic_energy": "As 97%", "motion": "bends As₇ groups"}, {"frequency_cm-1": 149, "symmetry": "Ag", "relative_intensity": null, "raman_active": true, "kinetic_energy": "As 85%", "motion": "bends As₇ groups"}, {"frequency_cm-1": 153, "symmetry": "Bg", "relative_intensity": null, "raman_active": true, "kinetic_energy": "As 99%", "motion": "bends As₇ groups"}, {"frequency_cm-1": 154, "symmetry": "Ag", "relative_intensity": null, "raman_active": true, "kinetic_energy": "As 99%", "motion": "bends As₇ groups"}, {"frequency_cm-1": 155, "symmetry": "Bu (⊥ b)", "relative_intensity": 4, "raman_active": false, "kinetic_energy": "As 94%", "motion": "bends As₇ groups"}, {"frequency_cm-1": 155, "symmetry": "Au (∥ b)", "relative_intensity": 6, "raman_active": false, "kinetic_energy": "As 97%", "motion": "bends As₇ groups"}, {"frequency_cm-1": 169, "symmetry": "Bu (⊥ b)", "relative_intensity": 0, "raman_active": false, "kinetic_energy": "As 99%", "motion": "bends As₇ groups"}, {"frequency_cm-1": 170, "symmetry": "Bg", "relative_intensity": null, "raman_active": true, "kinetic_energy": "As 100%", "motion": "bends As₇ groups"}, {"frequency_cm-1": 171, "symmetry": "Ag", "relative_intensity": null, "raman_active": true, "kinetic_energy": "As 98%", "motion": "bends As₇ groups"}, {"frequency_cm-1": 172, "symmetry": "Au (∥ b)", "relative_intensity": 0, "raman_active": false, "kinetic_energy": "As 97%", "motion": "bends As₇ groups"}, {"frequency_cm-1": 175, "symmetry": "Au (∥ b)", "relative_intensity": 0, "raman_active": false, "kinetic_energy": "As 99%", "motion": "stretches As–As antisymmetrically"}, {"frequency_cm-1": 175, "symmetry": "Ag", "relative_intensity": null, "raman_active": true, "kinetic_energy": "As 98%", "motion": "stretches As–As antisymmetrically"}, {"frequency_cm-1": 175, "symmetry": "Bg", "relative_intensity": null, "raman_active": true, "kinetic_energy": "As 99%", "motion": "stretches As–As antisymmetrically"}, {"frequency_cm-1": 175, "symmetry": "Bu (⊥ b)", "relative_intensity": 2, "raman_active": false, "kinetic_energy": "As 98%", "motion": "stretches As–As antisymmetrically"}, {"frequency_cm-1": 189, "symmetry": "Ag", "relative_intensity": null, "raman_active": true, "kinetic_energy": "As 100%", "motion": "stretches As–As"}, {"frequency_cm-1": 189, "symmetry": "Bg", "relative_intensity": null, "raman_active": true, "kinetic_energy": "As 100%", "motion": "stretches As–As"}, {"frequency_cm-1": 189, "symmetry": "Au (∥ b)", "relative_intensity": 0, "raman_active": false, "kinetic_energy": "As 99%", "motion": "stretches As–As"}, {"frequency_cm-1": 190, "symmetry": "Bu (⊥ b)", "relative_intensity": 5, "raman_active": false, "kinetic_energy": "As 99%", "motion": "stretches As–As"}, {"frequency_cm-1": 221, "symmetry": "Au (∥ b)", "relative_intensity": 8, "raman_active": false, "kinetic_energy": "As 100%", "motion": "stretches As–As"}, {"frequency_cm-1": 222, "symmetry": "Ag", "relative_intensity": null, "raman_active": true, "kinetic_energy": "As 100%", "motion": "stretches As–As"}, {"frequency_cm-1": 222, "symmetry": "Bu (⊥ b)", "relative_intensity": 2, "raman_active": false, "kinetic_energy": "As 99%", "motion": "stretches As–As"}, {"frequency_cm-1": 222, "symmetry": "Bg", "relative_intensity": null, "raman_active": true, "kinetic_energy": "As 100%", "motion": "stretches As–As"}, {"frequency_cm-1": 230, "symmetry": "Au (∥ b)", "relative_intensity": 11, "raman_active": false, "kinetic_energy": "As 100%", "motion": "stretches As–As"}, {"frequency_cm-1": 231, "symmetry": "Ag", "relative_intensity": null, "raman_active": true, "kinetic_energy": "As 100%", "motion": "stretches As–As"}, {"frequency_cm-1": 231, "symmetry": "Bu (⊥ b)", "relative_intensity": 32, "raman_active": false, "kinetic_energy": "As 100%", "motion": "stretches As–As"}, {"frequency_cm-1": 231, "symmetry": "Bg", "relative_intensity": null, "raman_active": true, "kinetic_energy": "As 100%", "motion": "stretches As–As"}, {"frequency_cm-1": 235, "symmetry": "Ag", "relative_intensity": null, "raman_active": true, "kinetic_energy": "As 100%", "motion": "stretches As–As"}, {"frequency_cm-1": 235, "symmetry": "Bu (⊥ b)", "relative_intensity": 2, "raman_active": false, "kinetic_energy": "As 100%", "motion": "stretches As–As"}, {"frequency_cm-1": 236, "symmetry": "Au (∥ b)", "relative_intensity": 1, "raman_active": false, "kinetic_energy": "As 100%", "motion": "stretches As–As"}, {"frequency_cm-1": 236, "symmetry": "Bg", "relative_intensity": null, "raman_active": true, "kinetic_energy": "As 100%", "motion": "stretches As–As"}, {"frequency_cm-1": 238, "symmetry": "Au (∥ b)", "relative_intensity": 7, "raman_active": false, "kinetic_energy": "As 100%", "motion": "stretches As–As"}, {"frequency_cm-1": 238, "symmetry": "Bg", "relative_intensity": null, "raman_active": true, "kinetic_energy": "As 100%", "motion": "stretches As–As"}, {"frequency_cm-1": 239, "symmetry": "Bu (⊥ b)", "relative_intensity": 8, "raman_active": false, "kinetic_energy": "As 100%", "motion": "stretches As–As"}, {"frequency_cm-1": 240, "symmetry": "Ag", "relative_intensity": null, "raman_active": true, "kinetic_energy": "As 100%", "motion": "stretches As–As"}, {"frequency_cm-1": 249, "symmetry": "Ag", "relative_intensity": null, "raman_active": true, "kinetic_energy": "As 100%", "motion": "stretches As–As"}, {"frequency_cm-1": 250, "symmetry": "Bg", "relative_intensity": null, "raman_active": true, "kinetic_energy": "As 100%", "motion": "stretches As–As"}, {"frequency_cm-1": 250, "symmetry": "Au (∥ b)", "relative_intensity": 13, "raman_active": false, "kinetic_energy": "As 100%", "motion": "stretches As–As"}, {"frequency_cm-1": 250, "symmetry": "Bu (⊥ b)", "relative_intensity": 4, "raman_active": false, "kinetic_energy": "As 100%", "motion": "stretches As–As"}, {"frequency_cm-1": 256, "symmetry": "Bg", "relative_intensity": null, "raman_active": true, "kinetic_energy": "As 100%", "motion": "stretches As–As"}, {"frequency_cm-1": 256, "symmetry": "Au (∥ b)", "relative_intensity": 0, "raman_active": false, "kinetic_energy": "As 100%", "motion": "stretches As–As"}, {"frequency_cm-1": 256, "symmetry": "Ag", "relative_intensity": null, "raman_active": true, "kinetic_energy": "As 100%", "motion": "stretches As–As"}, {"frequency_cm-1": 256, "symmetry": "Bu (⊥ b)", "relative_intensity": 1, "raman_active": false, "kinetic_energy": "As 100%", "motion": "stretches As–As"}, {"frequency_cm-1": 260, "symmetry": "Au (∥ b)", "relative_intensity": 0, "raman_active": false, "kinetic_energy": "As 100%", "motion": "stretches As–As"}, {"frequency_cm-1": 261, "symmetry": "Bg", "relative_intensity": null, "raman_active": true, "kinetic_energy": "As 100%", "motion": "stretches As–As"}, {"frequency_cm-1": 264, "symmetry": "Bu (⊥ b)", "relative_intensity": 2, "raman_active": false, "kinetic_energy": "As 100%", "motion": "stretches As–As"}, {"frequency_cm-1": 264, "symmetry": "Ag", "relative_intensity": null, "raman_active": true, "kinetic_energy": "As 100%", "motion": "stretches As–As"}]}, "ground_state": {"method": "r²SCAN+rVV10", "program": "dft", "energy_above_hull_meV_per_atom": 0, "magnetic_order": "none"}, "notes_on_the_results": {"notes": ["The Born charges, as means over directions and each element's atoms, are 2.99 for Ba and −0.64 for As. A line's dipole needn't follow from the mean Born charges, since their principal values run from 2.32 to 4.04 for Ba and from −1.88 to 0.90 for As."]}, "run_times": {"this_property": ["r²SCAN+rVV10 finite-difference Γ-point phonons with their ground state (34 atoms, 36 k-points): 36 min on 16 vCPUs (Intel Xeon).", "r²SCAN DFPT permittivity and Born charges with their ground state (34 atoms, 36 k-points, 60-point k-mesh for the density and further k-points of its own for the field's response): 8.8 min on 16 vCPUs (AMD EPYC).", "Together these used 12 vCPU-hours."]}}